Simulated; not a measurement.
{"series": "I on Te in CdTe", "what_changes": "the dopant's concentration, and with it the shape of its ordered array", "about": "These values are gathered from the members' own records, and the series may have further members that aren't given here. A pair of members is compared in the methods that have both. The methods disagree on it if two put it in opposite orders, each by more than any stated margin, and it's otherwise too close to tell if one is within that margin. Signs are counted likewise. A percentage is null where the mean size is within the margin. Agreement between methods doesn't show that they're right.", "quantities": [{"quantity": "free electrons for each dopant, with holes negative", "methods_and_checks": ["Plane-wave PAW calculations in VASP 6.6.1 (our patched build) of ordered supercells with the undoped lattice, on r²SCAN's structures (with rVV10 in a layered host), with no spin–orbit coupling. Our own script unfolds their bands onto the host's."], "members": [{"member": "1.56% of the Te sites (2.3×10²⁰ cm⁻³)", "r²SCAN": 1.0, "TASK": 1.0, "LAK": 1.0}, {"member": "3.12% of the Te sites (4.5×10²⁰ cm⁻³)", "HSE06": 1.0, "r²SCAN": 1.0, "TASK": 1.0, "LAK": 1.0}, {"member": "6.25% of the Te sites (9.0×10²⁰ cm⁻³)", "HSE06": 1.0, "r²SCAN": 1.0, "TASK": 1.0, "LAK": 1.0}], "agreement": {"margin": 0.15, "all methods": {"on_each_member's_sign": {"agree": 3, "disagree": 0}, "on_each_pair's_order": {"agree": 0, "disagree": 0, "too_close_to_tell": 3}}, "TASK against r²SCAN": {"on_each_member's_sign": {"agree": 3, "disagree": 0}, "on_each_pair's_order": {"agree": 0, "disagree": 0, "too_close_to_tell": 3}, "mean_difference": 0.0, "mean_absolute_difference_as_percent_of_the_mean_size": 0.0, "mean_absolute_difference_in_changes_between_members_as_percent_of_their_mean_size": null}, "LAK against r²SCAN": {"on_each_member's_sign": {"agree": 3, "disagree": 0}, "on_each_pair's_order": {"agree": 0, "disagree": 0, "too_close_to_tell": 3}, "mean_difference": 0.0, "mean_absolute_difference_as_percent_of_the_mean_size": 0.0, "mean_absolute_difference_in_changes_between_members_as_percent_of_their_mean_size": null}, "HSE06 against r²SCAN": {"on_each_member's_sign": {"agree": 2, "disagree": 0}, "on_each_pair's_order": {"agree": 0, "disagree": 0, "too_close_to_tell": 1}, "mean_difference": 0.0, "mean_absolute_difference_as_percent_of_the_mean_size": 0.0, "mean_absolute_difference_in_changes_between_members_as_percent_of_their_mean_size": null}}}, {"quantity": "the change in the gap between the host's band edges, at the undoped lattice, in eV", "methods_and_checks": ["Plane-wave PAW calculations in VASP 6.6.1 (our patched build) of ordered supercells with the undoped lattice, on r²SCAN's structures (with rVV10 in a layered host), with no spin–orbit coupling. Our own script unfolds their bands onto the host's. None of these functionals has the carriers' dynamical screening, which narrows a real doped crystal's gap, and only the hybrid has part of their exchange. The gap's narrowing by carriers missed our check: for Si in β-Ga₂O₃ and Zn in GaAs, HSE06 gave only about 12% of that inferred from measurements, and the meta-GGAs about 5%. For 11 isovalent dopants in tetrahedral hosts and In₂O₃, HSE06's change of gap, with the lattice free, always had the measured sign, and a median error of 0.02 eV, or 18% (15 to 34% in the meta-GGAs). It missed our check on the differences between one host's dopants. The array's shape matters. For 147 dopants in two shapes of cell, scaled to one concentration, r²SCAN's change of gap differed by a median of 0.012 eV (28% of it), and for one in ten by over 0.04 eV, or more than its own size. The edges are the host's own, at Γ and at Γ, and each is the mean of any states that the dopant splits, at one k-point of the cell. Its own states, a split-off one or another valley may lie further into the gap."], "members": [{"member": "1.56% of the Te sites (2.3×10²⁰ cm⁻³)", "r²SCAN": -0.007, "TASK": -0.015, "LAK": -0.008}, {"member": "3.12% of the Te sites (4.5×10²⁰ cm⁻³)", "HSE06": -0.031, "r²SCAN": 0.003, "TASK": -0.01, "LAK": 0.002}, {"member": "6.25% of the Te sites (9.0×10²⁰ cm⁻³)", "HSE06": -0.038, "r²SCAN": 0.009, "TASK": -0.012, "LAK": 0.006}], "agreement": {"margin": 0.01, "all methods": {"on_each_member's_sign": {"agree": 0, "disagree": 0, "too_close_to_tell": 3}, "on_each_pair's_order": {"agree": 0, "disagree": 0, "too_close_to_tell": 3}}, "TASK against r²SCAN": {"on_each_member's_sign": {"agree": 0, "disagree": 0, "too_close_to_tell": 3}, "on_each_pair's_order": {"agree": 0, "disagree": 0, "too_close_to_tell": 3}, "mean_difference": -0.014, "mean_absolute_difference_as_percent_of_the_mean_size": null, "mean_absolute_difference_in_changes_between_members_as_percent_of_their_mean_size": 81.2}, "LAK against r²SCAN": {"on_each_member's_sign": {"agree": 0, "disagree": 0, "too_close_to_tell": 3}, "on_each_pair's_order": {"agree": 1, "disagree": 0, "too_close_to_tell": 2}, "mean_difference": -0.00167, "mean_absolute_difference_as_percent_of_the_mean_size": null, "mean_absolute_difference_in_changes_between_members_as_percent_of_their_mean_size": 12.5}, "HSE06 against r²SCAN": {"on_each_member's_sign": {"agree": 0, "disagree": 0, "too_close_to_tell": 2}, "on_each_pair's_order": {"agree": 0, "disagree": 0, "too_close_to_tell": 1}, "mean_difference": -0.0405, "mean_absolute_difference_as_percent_of_the_mean_size": null, "mean_absolute_difference_in_changes_between_members_as_percent_of_their_mean_size": null}}}, {"quantity": "the change in the gap once the lattice is free, in eV", "methods_and_checks": ["Plane-wave PAW calculations in VASP 6.6.1 (our patched build) of ordered supercells with the undoped lattice, on r²SCAN's structures (with rVV10 in a layered host), with no spin–orbit coupling. Our own script unfolds their bands onto the host's. None of these functionals has the carriers' dynamical screening, which narrows a real doped crystal's gap, and only the hybrid has part of their exchange. The gap's narrowing by carriers missed our check: for Si in β-Ga₂O₃ and Zn in GaAs, HSE06 gave only about 12% of that inferred from measurements, and the meta-GGAs about 5%. For 11 isovalent dopants in tetrahedral hosts and In₂O₃, HSE06's change of gap, with the lattice free, always had the measured sign, and a median error of 0.02 eV, or 18% (15 to 34% in the meta-GGAs). It missed our check on the differences between one host's dopants. The array's shape matters. For 147 dopants in two shapes of cell, scaled to one concentration, r²SCAN's change of gap differed by a median of 0.012 eV (28% of it), and for one in ten by over 0.04 eV, or more than its own size. The edges are the host's own, at Γ and at Γ, and each is the mean of any states that the dopant splits, at one k-point of the cell. Its own states, a split-off one or another valley may lie further into the gap. To that is added the undoped host's change of gap, in r²SCAN, under the strain that would free the doped cell."], "members": [{"member": "1.56% of the Te sites (2.3×10²⁰ cm⁻³)", "r²SCAN": -0.024, "TASK": -0.033, "LAK": -0.025}, {"member": "3.12% of the Te sites (4.5×10²⁰ cm⁻³)", "HSE06": -0.065, "r²SCAN": -0.031, "TASK": -0.044, "LAK": -0.032}, {"member": "6.25% of the Te sites (9.0×10²⁰ cm⁻³)", "HSE06": -0.098, "r²SCAN": -0.051, "TASK": -0.073, "LAK": -0.054}], "agreement": {"margin": 0.01, "all methods": {"on_each_member's_sign": {"agree": 3, "disagree": 0}, "on_each_pair's_order": {"agree": 2, "disagree": 0, "too_close_to_tell": 1}}, "TASK against r²SCAN": {"on_each_member's_sign": {"agree": 3, "disagree": 0}, "on_each_pair's_order": {"agree": 2, "disagree": 0, "too_close_to_tell": 1}, "mean_difference": -0.0147, "mean_absolute_difference_as_percent_of_the_mean_size": 41.5, "mean_absolute_difference_in_changes_between_members_as_percent_of_their_mean_size": 48.1}, "LAK against r²SCAN": {"on_each_member's_sign": {"agree": 3, "disagree": 0}, "on_each_pair's_order": {"agree": 2, "disagree": 0, "too_close_to_tell": 1}, "mean_difference": -0.00167, "mean_absolute_difference_as_percent_of_the_mean_size": 4.7, "mean_absolute_difference_in_changes_between_members_as_percent_of_their_mean_size": 7.4}, "HSE06 against r²SCAN": {"on_each_member's_sign": {"agree": 2, "disagree": 0}, "on_each_pair's_order": {"agree": 1, "disagree": 0}, "mean_difference": -0.0405, "mean_absolute_difference_as_percent_of_the_mean_size": 98.8, "mean_absolute_difference_in_changes_between_members_as_percent_of_their_mean_size": 65.0}}}, {"quantity": "the Fermi level's depth into the conduction band, in eV", "methods_and_checks": ["Plane-wave PAW calculations in VASP 6.6.1 (our patched build) of ordered supercells with the undoped lattice, on r²SCAN's structures (with rVV10 in a layered host), with no spin–orbit coupling. Our own script unfolds their bands onto the host's. The rise of the absorption edge, or of the Fermi level over the valence edge, missed our check: for 10 donors in oxides and GaN, HSE06's was always above the measured one, by a median of 0.24 eV, or 82%, and the meta-GGAs' by 0.23 to 0.29 eV. It had the right order in 39 of the 41 pairs of one lab's samples that differ by over 0.05 eV. Between two shapes of cell, for 120 donors and acceptors in r²SCAN, the dopant's effect on the Fermi level differed by a median of 0.006 eV (2% of its depth), and for one in ten by over 0.04 eV (9%). Its effect on the mass differed by under 4% of the mass for nine in ten."], "members": [{"member": "1.56% of the Te sites (2.3×10²⁰ cm⁻³)", "r²SCAN": 0.769, "TASK": 0.655, "LAK": 0.737}, {"member": "3.12% of the Te sites (4.5×10²⁰ cm⁻³)", "HSE06": 1.035, "r²SCAN": 0.991, "TASK": 0.872, "LAK": 0.953}, {"member": "6.25% of the Te sites (9.0×10²⁰ cm⁻³)", "HSE06": 1.216, "r²SCAN": 1.132, "TASK": 1.024, "LAK": 1.087}], "agreement": {"margin": 0.03, "all methods": {"on_each_member's_sign": {"agree": 3, "disagree": 0}, "on_each_pair's_order": {"agree": 3, "disagree": 0}}, "TASK against r²SCAN": {"on_each_member's_sign": {"agree": 3, "disagree": 0}, "on_each_pair's_order": {"agree": 3, "disagree": 0}, "mean_difference": -0.114, "mean_absolute_difference_as_percent_of_the_mean_size": 11.8, "mean_absolute_difference_in_changes_between_members_as_percent_of_their_mean_size": 3.0}, "LAK against r²SCAN": {"on_each_member's_sign": {"agree": 3, "disagree": 0}, "on_each_pair's_order": {"agree": 3, "disagree": 0}, "mean_difference": -0.0383, "mean_absolute_difference_as_percent_of_the_mean_size": 4.0, "mean_absolute_difference_in_changes_between_members_as_percent_of_their_mean_size": 3.6}, "HSE06 against r²SCAN": {"on_each_member's_sign": {"agree": 2, "disagree": 0}, "on_each_pair's_order": {"agree": 1, "disagree": 0}, "mean_difference": 0.064, "mean_absolute_difference_as_percent_of_the_mean_size": 6.0, "mean_absolute_difference_in_changes_between_members_as_percent_of_their_mean_size": 28.4}}}, {"quantity": "the electrons' optical mass, in free electron masses", "methods_and_checks": ["Plane-wave PAW calculations in VASP 6.6.1 (our patched build) of ordered supercells with the undoped lattice, on r²SCAN's structures (with rVV10 in a layered host), with no spin–orbit coupling. Our own script unfolds their bands onto the host's. The masses missed our check against measured plasma energies: for 10 pairs of host and dopant, HSE06's median error was 32%, and the meta-GGAs' 19 to 34%. In HSE06, Mo in In₂O₃ got no mass, and counts as a miss. P in Ge was within 1%, Sn in In₂O₃ about 10% too light, C in GaAs 45% too heavy, and Nb in SrTiO₃ 65% too light. Two labs' masses for Al in ZnO themselves differ by a factor of 1.8. Between two shapes of cell, for 120 donors and acceptors in r²SCAN, the dopant's effect on the Fermi level differed by a median of 0.006 eV (2% of its depth), and for one in ten by over 0.04 eV (9%). Its effect on the mass differed by under 4% of the mass for nine in ten."], "members": [{"member": "1.56% of the Te sites (2.3×10²⁰ cm⁻³)", "r²SCAN": 0.276, "TASK": 0.299, "LAK": 0.277}, {"member": "3.12% of the Te sites (4.5×10²⁰ cm⁻³)", "HSE06": 0.34, "r²SCAN": 0.362, "TASK": 0.397, "LAK": 0.359}, {"member": "6.25% of the Te sites (9.0×10²⁰ cm⁻³)", "HSE06": 0.359, "r²SCAN": 0.373, "TASK": 0.425, "LAK": 0.368}], "agreement": {"margin": 0.03, "all methods": {"on_each_member's_sign": {"agree": 3, "disagree": 0}, "on_each_pair's_order": {"agree": 2, "disagree": 0, "too_close_to_tell": 1}}, "TASK against r²SCAN": {"on_each_member's_sign": {"agree": 3, "disagree": 0}, "on_each_pair's_order": {"agree": 2, "disagree": 0, "too_close_to_tell": 1}, "mean_difference": 0.0367, "mean_absolute_difference_as_percent_of_the_mean_size": 10.9, "mean_absolute_difference_in_changes_between_members_as_percent_of_their_mean_size": 29.9}, "LAK against r²SCAN": {"on_each_member's_sign": {"agree": 3, "disagree": 0}, "on_each_pair's_order": {"agree": 2, "disagree": 0, "too_close_to_tell": 1}, "mean_difference": -0.00233, "mean_absolute_difference_as_percent_of_the_mean_size": 0.9, "mean_absolute_difference_in_changes_between_members_as_percent_of_their_mean_size": 6.2}, "HSE06 against r²SCAN": {"on_each_member's_sign": {"agree": 2, "disagree": 0}, "on_each_pair's_order": {"agree": 0, "disagree": 0, "too_close_to_tell": 1}, "mean_difference": -0.018, "mean_absolute_difference_as_percent_of_the_mean_size": 4.9, "mean_absolute_difference_in_changes_between_members_as_percent_of_their_mean_size": null}}}, {"quantity": "the electrons' optical mass over that of the undoped host's rigid bands with as many, less one, in %", "methods_and_checks": ["Plane-wave PAW calculations in VASP 6.6.1 (our patched build) of ordered supercells with the undoped lattice, on r²SCAN's structures (with rVV10 in a layered host), with no spin–orbit coupling. Our own script unfolds their bands onto the host's. Between two shapes of cell, for 120 donors and acceptors in r²SCAN, the dopant's effect on the Fermi level differed by a median of 0.006 eV (2% of its depth), and for one in ten by over 0.04 eV (9%). Its effect on the mass differed by under 4% of the mass for nine in ten."], "members": [{"member": "1.56% of the Te sites (2.3×10²⁰ cm⁻³)", "r²SCAN": 1.0, "TASK": 1.0, "LAK": 1.0}, {"member": "3.12% of the Te sites (4.5×10²⁰ cm⁻³)", "HSE06": 0.0, "r²SCAN": 1.0, "TASK": 1.0, "LAK": 1.0}, {"member": "6.25% of the Te sites (9.0×10²⁰ cm⁻³)", "HSE06": 0.0, "r²SCAN": 2.0, "TASK": 1.0, "LAK": 2.0}], "agreement": {"margin": 8.0, "all methods": {"on_each_member's_sign": {"agree": 0, "disagree": 0, "too_close_to_tell": 3}, "on_each_pair's_order": {"agree": 0, "disagree": 0, "too_close_to_tell": 3}}, "TASK against r²SCAN": {"on_each_member's_sign": {"agree": 0, "disagree": 0, "too_close_to_tell": 3}, "on_each_pair's_order": {"agree": 0, "disagree": 0, "too_close_to_tell": 3}, "mean_difference": -0.333, "mean_absolute_difference_as_percent_of_the_mean_size": null, "mean_absolute_difference_in_changes_between_members_as_percent_of_their_mean_size": null}, "LAK against r²SCAN": {"on_each_member's_sign": {"agree": 0, "disagree": 0, "too_close_to_tell": 3}, "on_each_pair's_order": {"agree": 0, "disagree": 0, "too_close_to_tell": 3}, "mean_difference": 0.0, "mean_absolute_difference_as_percent_of_the_mean_size": null, "mean_absolute_difference_in_changes_between_members_as_percent_of_their_mean_size": null}, "HSE06 against r²SCAN": {"on_each_member's_sign": {"agree": 0, "disagree": 0, "too_close_to_tell": 2}, "on_each_pair's_order": {"agree": 0, "disagree": 0, "too_close_to_tell": 1}, "mean_difference": -1.5, "mean_absolute_difference_as_percent_of_the_mean_size": null, "mean_absolute_difference_in_changes_between_members_as_percent_of_their_mean_size": null}}}, {"quantity": "the rise of the vertical absorption edge with electrons, at the undoped lattice, in eV", "methods_and_checks": ["Plane-wave PAW calculations in VASP 6.6.1 (our patched build) of ordered supercells with the undoped lattice, on r²SCAN's structures (with rVV10 in a layered host), with no spin–orbit coupling. Our own script unfolds their bands onto the host's. None of these functionals has the carriers' dynamical screening, which narrows a real doped crystal's gap, and only the hybrid has part of their exchange. The rise of the absorption edge, or of the Fermi level over the valence edge, missed our check: for 10 donors in oxides and GaN, HSE06's was always above the measured one, by a median of 0.24 eV, or 82%, and the meta-GGAs' by 0.23 to 0.29 eV. It had the right order in 39 of the 41 pairs of one lab's samples that differ by over 0.05 eV."], "members": [{"member": "1.56% of the Te sites (2.3×10²⁰ cm⁻³)", "r²SCAN": 0.816, "TASK": 0.697, "LAK": 0.784}, {"member": "3.12% of the Te sites (4.5×10²⁰ cm⁻³)", "HSE06": 1.095, "r²SCAN": 1.079, "TASK": 0.952, "LAK": 1.039}, {"member": "6.25% of the Te sites (9.0×10²⁰ cm⁻³)", "HSE06": 1.295, "r²SCAN": 1.25, "TASK": 1.13, "LAK": 1.2}], "agreement": {"margin": 0.03, "all methods": {"on_each_member's_sign": {"agree": 3, "disagree": 0}, "on_each_pair's_order": {"agree": 3, "disagree": 0}}, "TASK against r²SCAN": {"on_each_member's_sign": {"agree": 3, "disagree": 0}, "on_each_pair's_order": {"agree": 3, "disagree": 0}, "mean_difference": -0.122, "mean_absolute_difference_as_percent_of_the_mean_size": 11.6, "mean_absolute_difference_in_changes_between_members_as_percent_of_their_mean_size": 1.8}, "LAK against r²SCAN": {"on_each_member's_sign": {"agree": 3, "disagree": 0}, "on_each_pair's_order": {"agree": 3, "disagree": 0}, "mean_difference": -0.0407, "mean_absolute_difference_as_percent_of_the_mean_size": 3.9, "mean_absolute_difference_in_changes_between_members_as_percent_of_their_mean_size": 4.1}, "HSE06 against r²SCAN": {"on_each_member's_sign": {"agree": 2, "disagree": 0}, "on_each_pair's_order": {"agree": 1, "disagree": 0}, "mean_difference": 0.0305, "mean_absolute_difference_as_percent_of_the_mean_size": 2.6, "mean_absolute_difference_in_changes_between_members_as_percent_of_their_mean_size": 17.0}}}, {"quantity": "the lattice's mean linear strain over the dopants' density, in Å³", "methods_and_checks": [{"for": ["1.56% of the Te sites (2.3×10²⁰ cm⁻³)"], "about": "r²SCAN in VASP 6.6.1 (our patched build): the stress of an ordered supercell, relaxed at the undoped lattice, over the host's stiffness. Against measured lattices, for 17 dopants in Si, Ge, diamond, GaAs, GaSb and two oxides, the median error in the strain over the dopants' density was 0.25 Å³, or 9%, with every sign right, which passed our check. In those oxides, Nb's in SrTiO₃ was 1% too large, and Sn's in In₂O₃ 37% too small. It has no layered host."}, {"for": ["3.12% of the Te sites (4.5×10²⁰ cm⁻³)", "6.25% of the Te sites (9.0×10²⁰ cm⁻³)"], "about": "r²SCAN in VASP 6.6.1 (our patched build): the stress of an ordered supercell, relaxed at the undoped lattice, over the host's stiffness. Against measured lattices, for 17 dopants in Si, Ge, diamond, GaAs, GaSb and two oxides, the median error in the strain over the dopants' density was 0.25 Å³, or 9%, with every sign right, which passed our check. In those oxides, Nb's in SrTiO₃ was 1% too large, and Sn's in In₂O₃ 37% too small. It has no layered host. "}], "members": [{"member": "1.56% of the Te sites (2.3×10²⁰ cm⁻³)", "r²SCAN": 7.94}, {"member": "3.12% of the Te sites (4.5×10²⁰ cm⁻³)", "r²SCAN": 7.77}, {"member": "6.25% of the Te sites (9.0×10²⁰ cm⁻³)", "r²SCAN": 6.87}]}]}